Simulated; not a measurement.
{"formula": "Y3Mg3IrCuAu", "space_group": "P-6", "property": "optical response and colour of a metal", "method": {"name": "r²SCAN", "program": "dft", "known_error": "In our tests on 21 metals, its reflectance near 633 nm missed the measured one by 4 percentage points in the median, but by 19 to 28 in copper, TiN and AuAl₂, and in an earlier test by 38 in VN."}, "notes": ["The spectrum is that of independent particles, without local fields or spin–orbit coupling. The free electrons' damping isn't calculated, but taken as 0.1 eV. The transitions between bands are smeared by 0.1 eV, and their lifetimes, which would smooth peaks and dips, are left out.", "A reflectance is a flat surface's at normal incidence, and the colour is that of its mirror reflection in daylight. They and ε are means over polarisations. The film is free-standing and has that mean ε, and the sunlight is AM1.5G. The sphere is far smaller than the wavelength, and a value for a range is a mean over photon energy.", "The lowest plasmon is taken as the first energy at which ε₁ rises through zero with an ε₂ under 2, or under 5 if that zero is sharp. The strongest peak of energy loss can lie far higher. Over 8 eV ε₁ often grazes zero, so the plasmon can be many eV wide, and another zero could have counted. Its energy hasn't been tested against measurement."], "values": {"unscreened_plasma_energy_of_free_electrons_eV": 3.45, "least_unscreened_plasma_energy_over_polarisations_eV": 2.73, "polarisation_of_plasmon_and_onset": "along c", "lowest_plasmon_eV": 13.03, "interband_onset_eV": null, "reflectance_percent": {"450 nm": 55, "550 nm": 59, "633 nm": 61, "650 nm": 61}, "permittivity_at_633_nm": {"ε1": -7.1, "ε2": 19}, "interband_ε2": {"0.5 eV": 81, "0.75 eV": 59, "1 eV": 40, "1.25 eV": 22, "1.5 eV": 19, "2 eV": 18, "3 eV": 9.4, "5 eV": 4.7}, "plasmonic_quality_−ε1/ε2_at_633_nm": 0.38, "colour_CIELAB": {"L*": 82, "a*": 1, "b*": 4, "C*": 4}, "sunlight_absorbed_by_an_opaque_piece_percent": 36, "daylight_through_a_10_nm_film_percent": 28, "width_of_hyperbolic_range_eV": 0.0, "absorption_of_a_small_sphere_in_water_um2_per_um3": {"400 to 700 nm": 21, "700 to 1350 nm": 5.6}, "mean_interband_ε2_from_800_to_2500_nm": 40}, "structure": {"cell": {"a": 7.521, "c": 3.95}, "sites": [["Y", "3j", 0.3133, 0.0708, 0], ["Mg", "3k", 0.0899, 0.6665, 0.5], ["Ir", "1b", 0, 0, 0.5], ["Cu", "1c", "1/3", "2/3", 0], ["Au", "1f", "2/3", "1/3", 0.5]], "relaxed_in": "r²SCAN", "starting_structure": "a calculated one from the Open Quantum Materials Database"}, "ground_state": {"method": "r²SCAN", "program": "dft", "energy_above_hull_meV_per_atom": 0, "magnetic_order": "none"}, "notes_on_the_results": {"notes": ["The free electrons' plasma energy is 3.45 eV (2.7 across c and 4.6 along c). The plasmon is given for light polarised along c, where the crystal conducts best. That polarisation's ε₁ first rises through zero at 1.50 eV, but with an ε₂ of 17 that is too damped to count as a plasmon. The lowest zero that is sharp, or has little loss, is the plasmon at 13.03 eV.", "For light polarised along c, the ε₂ of the transitions between bands is already over 1 at 0.3 eV, the lowest energy that is looked at, so no onset is given. A clear window, in which it stays under 1 just above the plasmon, is looked for only where the plasmon lies under 5 eV.", "At 633 nm, depending on the polarisation, it reflects 62% across c and 58% along c, a contrast of 4 points.", "The absorption of a small sphere of it in water has no strong, clear peak between 0.5 and 5 eV, but rises to 87 μm² per μm³ by 5 eV. The sphere's plasmon needs ε₁ near −3.5 and a small ε₂."]}, "run_times": {"this_property": ["r²SCAN single point with independent-particle optics (9 atoms, 396 k-points, 76 empty bands): 32 min on 4 vCPUs (AMD EPYC)."]}}